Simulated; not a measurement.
{"step": "CHCC* → CHC* + C*", "face": "Mo(111)", "about": "Part of a network of reactions for the thermal atomic layer deposition of Mo on itself. The slab was cut from the crystal at rev-vdW-DF2's lattice (a = 3.149 Å), and is 9.7 Å thick, with its lowest 50% of atoms held. In rev-vdW-DF2 its surface energy is 8% above that of the lowest face that was tried, (110). In rev-vdW-DF2's tests of this slab with Cl, CO and an adatom, a finer k-mesh than the energies' moved an energy of adsorption by up to 0.03 eV (1.5%), a wider cell (where the site was the same) by 0.010 eV (0.6%), and more held layers by 0.06 eV (3.7%), where the percentages are of those energies' mean size.", "method": "Plane-wave PAW DFT in our DFT code. rev-vdW-DF2 made the structures and vibrations, from starts that learned potentials proposed, and r²SCAN+rVV10, optB88-vdW and RPBE are single points on those structures. optB88-vdW is close kin to rev-vdW-DF2, so their agreement shows little, and RPBE has no dispersion, so it binds large fragments too weakly. A star marks what is adsorbed. Each fragment is alone in its cell on a clean face, where a film that grows is crowded and rough. Energies are electronic, with no zero-point energy unless they say so. The slab is Mo84, with its lowest 42 atoms held, in a cell of 1.20 nm² by 25 Å, with a dipole correction. Its k-mesh is 2×2 shifted for structures and 3×3 shifted for energies, which are extrapolated from a Gaussian smearing of 0.2 eV. Each energy had a search for lower electronic states. rev-vdW-DF2's also tested for a magnet, and the other methods have spin only where it found one. Wavenumbers are with the slab held still, so by the reduced mass the stretch of a bond to one of its atoms is too low, by up to about half where that atom is much the lighter. Reactants and products are each at their lowest found, and apart, from runs that aren't among those timed here. Atoms count as bonded within 1.22 times the sum of their covalent radii plus 0.1 Å, and hollows of different stacking aren't told apart.", "search": "The learned potential PET-MAD began 18 scans and 40 guesses with the bonds half made, and refined the lowest, which it also tried at 24 other places. Another learned potential climbed from 32 copies of the lowest tops. DFT tried 3 of the lowest paths, and a lower one may exist. Moves between sites and conformers are taken to be faster than the step. One calculator jumped between all these structures, which is the likely cause of any warning on its trajectory's energy.", "known_errors": ["Against 15 barriers of small molecules on Ru, Rh, Ir and NiAl, derived from measurements (three are those of functionals that match molecular beams, one of them RPBE), the mean absolute error was 0.41 eV (46% of the mean size) in rev-vdW-DF2, 0.50 (55%) in r²SCAN+rVV10, 0.35 (39%) in optB88-vdW and 0.16 (18%) in RPBE. On average rev-vdW-DF2 put the 7 from the gas 0.56 eV (77%) too low, the 5 splittings on the surface 0.29 eV (31%) too low and the 3 recombinations 0.28 eV (22%) too high. In rev-vdW-DF2, 29 differences between them of over 0.2 eV (0.87 on average) were 58% off, and 86% had the right sign. So rev-vdW-DF2 missed our pass mark (0.2 eV and 25%, with differences under 50% off and 85% right in sign). RPBE met it. Trends between faces are barely tested. No measured case had a halogen, a precursor or a large ligand, or was on Mo or a silicide.", "A random 162 steps were searched again on PET-MAD alone, about three times as hard and from another seed. In rev-vdW-DF2 its top was over 0.1 eV lower (about 14% of a typical barrier) in 24, and that much higher in 11. Only 10 of the lower ones were converged saddles that lead to the products, and those were at most 0.5 eV lower.", "As a test of the program alone, VASP made r²SCAN+rVV10 single points on the same structures for 1099 steps of smaller fragments without spin. Its barriers differed from our DFT code's by a mean 0.004 eV (0.6% of their mean size), and by at most 0.03."], "outcome": "The top is a saddle that was converged on DFT's forces, with a negative curvature along its mode. DFT relaxations from its two sides gave the structures before and after it. Those could stop at 0.05 eV/Å, so either may be a shelf and no true minimum.", "top_above_the_reactants_eV": {"rev-vdW-DF2": 1.13, "r²SCAN+rVV10": 1.21, "optB88-vdW": 1.08, "RPBE": 1.06, "range": "0.15 eV, 13% of their mean size (0.13 eV without RPBE)"}, "reaction_energy_eV": {"rev-vdW-DF2": -0.22, "r²SCAN+rVV10": -0.22, "optB88-vdW": -0.15, "RPBE": -0.11, "range": "0.11 eV, 63% of their mean size (0.07 eV without RPBE)", "signs": "agree"}, "rates": {"about": "By transition-state theory, at kT/h over the highest in free energy of the top and the two sides, with no tunnelling, diffusion or count of equivalent paths. Where two fragments meet, a constant is per site, and is to be multiplied by both coverages. The adsorbate's atoms vibrate harmonically on a rigid slab, with imaginary modes and those under 50 cm⁻¹ raised to that, which understates the entropy of what is loosely bound.", "°C": [200, 300, 400], "forward": {"rev-vdW-DF2_zero_point_change_to_the_top_eV": -0.04, "rev-vdW-DF2_prefactor_over_the_top_at_300_°C_per_s": "4.3e+12", "log10_rate_constant_per_s": {"rev-vdW-DF2": [1.0, 3.1, 4.5], "r²SCAN+rVV10": [0.1, 2.3, 3.9], "optB88-vdW": [1.5, 3.5, 4.9], "RPBE": [1.7, 3.6, 5.0], "range": [1.6, 1.3, 1.1], "range_without_RPBE": [1.4, 1.2, 1.0]}}, "backward": {"rev-vdW-DF2_zero_point_change_to_the_top_eV": 0.01, "rev-vdW-DF2_prefactor_over_the_top_at_300_°C_per_s": "8.7e+12", "log10_rate_constant_per_s": {"rev-vdW-DF2": [-1.5, 1.0, 2.8], "r²SCAN+rVV10": [-2.5, 0.2, 2.2], "optB88-vdW": [-0.3, 2.1, 3.7], "RPBE": [0.3, 2.6, 4.1], "range": [2.8, 2.4, 1.9], "range_without_RPBE": [2.2, 1.9, 1.5]}}}, "in_rev-vdW-DF2": {"apart": {"CHCC*": "C to 4 Mo (×2); C to 2 Mo", "C*": "C to 4 Mo", "CHC*": "C to 4 Mo (×2)"}, "along_the_path": {"before": {"eV_against_the_top_on_the_structures_mesh": -1.08, "parting_C1–C2_Å": 1.39, "bonded": "C to 4 Mo (×2); C to 2 Mo"}, "top": {"eV_against_the_top_on_the_structures_mesh": 0.0, "parting_C1–C2_Å": 2.0, "bonded": "C to 4 Mo; C to 2 Mo (×2)"}, "after": {"eV_against_the_top_on_the_structures_mesh": -0.36, "parting_C1–C2_Å": 2.71, "bonded": "C to 4 Mo; C to 2 Mo (×2)"}}, "at_the_top": {"bonds_to_the_slab_Å": {"C1–Mo(s)": [2.07, 2.1, 2.16, 2.19], "C2–Mo(s)": [1.98, 2.25], "C3–Mo(s)": [2.14, 2.33]}, "own_bonds_Å": {"C2–C3": 1.36, "C3–H4": 1.1}, "bader_charge_e": -1.98, "bader_charges_e": {"C1": -1.04, "C2": -0.55, "C3": -0.46, "H4": 0.06}, "work_function_eV": {"clean": 4.27, "with_it": 4.31}, "d_band_centre_of_the_bonded_atoms_when_clean_eV": -0.16, "largest_move_of_a_slab_atom_Å": 0.21, "wavenumbers_cm-1": "311i 278 347 367 440 472 491 536 614 905 1319 2996", "structure_Å": "C1 0.00 0.00 0.41; C2 0.95 -1.63 1.09; C3 2.27 -1.67 1.43; H4 2.61 -2.17 2.34; Mo(s) 1.01 -0.26 -1.48; Mo(s) -1.74 0.28 -0.74; Mo(s) -0.74 -2.04 0.15; Mo(s) 0.21 2.03 0.09; Mo(s) 1.90 -2.73 -0.62; Mo(s) 3.56 -0.66 0.06"}}, "run_times": ["a search for a fragment's poses with the learned potential PET-MAD (88 atoms): 378 s on 16 vCPUs (AMD EPYC).", "a search for a step's saddles with the learned potential PET-MAD (88 atoms): 442 s on 16 vCPUs (Intel Xeon).", "rev-vdW-DF2 search for a saddle and its ends in our DFT code, with the learned potential PET-MAD choosing the steps (88 atoms): 1,115 s on 16 vCPUs (AMD EPYC).", "rev-vdW-DF2 relaxation of a slab in our DFT code (84 atoms): 71 s on 16 vCPUs (Intel Xeon).", "rev-vdW-DF2 single point on a slab in our DFT code, with a search for lower electronic states, 3 runs (84 to 88 atoms): 55 to 929 s each on 16 vCPUs (AMD EPYC, Intel Xeon).", "r²SCAN+rVV10 single point on a slab in our DFT code, with a search for lower electronic states, 2 runs (84 to 88 atoms): 183 to 232 s each on 16 vCPUs (AMD EPYC).", "optB88-vdW single point on a slab in our DFT code, with a search for lower electronic states, 2 runs (84 to 88 atoms): 81 to 162 s each on 16 vCPUs (Intel Xeon).", "RPBE single point on a slab in our DFT code, with a search for lower electronic states, 2 runs (84 to 88 atoms): 66 to 168 s each on 16 vCPUs (AMD EPYC, Intel Xeon).", "searches for saddles and their ends with a learned potential, and not DFT (88 atoms): 29 s on one shared H100.", "rev-vdW-DF2 force constants of an adsorbate by finite differences in our DFT code (88 atoms): 669 s on 16 vCPUs (AMD EPYC)."]}